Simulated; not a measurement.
{"formula": "Tl2Mn2O7", "space_group": "Fd-3m", "property": "refractive index and optical absorption", "method": {"name": "r²SCAN+U by independent particles, moved to HSE06's gap, without excitons, local fields, phonons or spin–orbit coupling", "program": "dft", "known_error": "We have no test on magnets, and in our tests on 54 other crystals with direct gaps over 1.2 eV, it missed the refractive index measured below the gap by 3% on average."}, "notes": ["In a magnet one shift for all transitions is crude, and those within an ion's own shell, which colour many such crystals, are missing.", "HSE06 can hold up moments and open a false gap in a compound that is really a metal, as many with one d electron or a mixed valence are.", "The onsets share the error of HSE06's gap. In our tests on 44 magnetic insulators of 3d metals, HSE06 missed the measured gap, mostly an edge of absorption, by 0.7 eV on average, and was usually too wide.", "The remaining notes are on the crystal's structure and ground state.", "In our tests on oxides, the gap in r²SCAN with a U missed measured ones by 0.5 eV on average, and was about as often too wide as too narrow.", "r²SCAN+U can choose the wrong magnetic order, or give one to a crystal that really has none."], "caution": "Some of these results are doubtful; see the notes after them.", "values": {"refractive_index_at_long_wavelengths": 2.71, "electronic_permittivity": 7.36, "refractive_index_at_589_nm": 3.0, "abbe_number": null, "onset_of_direct_absorption_at_1_per_μm_eV": 1.95, "onset_above_band_gap_eV": 0.76, "onset_of_direct_absorption_at_10_per_μm_eV": 2.86, "direct_absorption_at_589_nm_per_μm": 1.3, "efficiency_of_an_ideal_solar_cell_0.5_μm_thick_by_direct_absorption_percent": 11.7}, "structure": {"origin_choice": 2, "cell": {"a": 9.92}, "sites": [["Tl", "16c", 0, 0, 0], ["Mn", "16d", 0.5, 0.5, 0.5], ["O", "8a", 0.125, 0.125, 0.125], ["O", "48f", 0.4247, 0.125, 0.125]], "relaxed_in": "r²SCAN+U (U = 1.7 eV on Mn)", "starting_structure": "a calculated one from the Materials Project"}, "ground_state": {"method": "r²SCAN+U", "program": "dft", "energy_above_hull_meV_per_atom": 0, "magnetic_order": "ferromagnetic"}, "notes_on_the_results": {"notes": ["Every transition is moved up by 0.80 eV, which makes the least direct gap 1.82 eV, as in HSE06. The band gap in HSE06 is 1.19 eV, and without a phonon or the flip of a spin nothing is absorbed between the two.", "The transition across r²SCAN+U's least direct gap, at Γ, is allowed: its Kane energy 2|p|²/m is 2.26 eV, as a mean over polarisations. That is summed over the 3 transitions within about 0.03 eV of the lowest.", "Up to 9 eV, the mean ε₂, smoothed, has a peak of 12 at 4.5 eV.", "Light of 589 nm lies above the direct gap, so the index there is the real part of a complex one, which we haven't tested and which can change fast with the wavelength. The index rises by 0.2252 from 656 to 486 nm, for an Abbe number of 8.9, which doesn't count, since the crystal absorbs at or near those wavelengths.", "Sunlight (AM1.5G) offers 40.6 mA/cm² above the band gap of 1.19 eV, of which a film 500 nm thick on a mirror, with no reflection at its front, absorbs 14.7 by direct transitions. With only the radiative loss of a perfect absorber with that gap, a film's efficiency would be 11.7%.", "The remaining notes are on the crystal's structure and ground state.", "The gap depends on the magnetic order: on the k-points of the final runs in r²SCAN+U, an order with opposed spins at +12.3 meV per Mn has a gap about 0.7 eV wider than the given order's."]}, "run_times": {"this_property": ["HSE06 single point with band energies (22 atoms, 3×3×3 k-mesh, bands at 3 k-points, spin-polarised): 48 s on 16 vCPUs (AMD EPYC).", "r²SCAN+U single point with independent-particle optics, 2 runs (22 atoms, 6×6×6 k-mesh, spin-polarised): 39 s (1 k-point for the optics, 48 empty bands) and 8.7 min (78 empty bands) on 4 vCPUs (AMD EPYC).", "Together these used 50 vCPU-minutes."]}}